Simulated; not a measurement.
{"formula": "ZrP", "space_group": "P6_3/mmc", "property": "dilute substitutional solute", "of": {"solute": "Sn"}, "method": {"name": "r²SCAN supercell, relaxed in a fixed cell and corrected for its strain", "program": "dft", "known_error": "In pure non-magnetic metals, plain r²SCAN missed 22 measured heats of solution by 0.13 eV on average and up to 0.5, 32 changes of volume by 0.6 Å³ and up to 3.8, with transition metals' the worst, and 18 bindings with a vacancy by 0.07 eV and up to 0.2, and all three heats at saturation were 0.3 to 0.7 eV too high; no compound was checked."}, "notes": ["One atom of Sn took the place of one of P or Zr in a supercell of 56 atoms that repeats every 9.8 Å, and the atoms were relaxed in the fixed cell. Each of three unlike sites was calculated.", "An element's sites are numbered in the order in which the structure lists them."], "caution": "The crystal's structure or ground state is in some doubt; see the notes after the results.", "values": {"replaces": "P", "site": ["P", "2c", "1/3", "2/3", 0.25], "heat_of_solution_from_its_element_eV": 0.06, "chemical_potential_of_the_replaced_atom_for_that_heat_from_its_element_eV": -2.41, "heat_of_solution_at_saturation_eV": 0.65, "change_of_volume_Å3_per_solute_atom": 10.7, "strongest_binding_with_a_neighbouring_vacancy_that_is_not_rare_at_that_chemical_potential_eV": -0.04, "that_vacancy_is_of": "P"}, "structure": {"cell": {"a": 3.71, "c": 12.558}, "sites": [["Zr", "4f", "1/3", "2/3", 0.616], ["P", "2a", 0, 0, 0], ["P", "2c", "1/3", "2/3", 0.25]], "relaxed_in": "r²SCAN", "starting_structure": "a calculated one from the Materials Project"}, "ground_state": {"method": "r²SCAN", "program": "dft", "energy_above_hull_meV_per_atom": 0, "magnetic_order": "none"}, "notes_on_the_results": {"notes": ["Its heat of solution on P2 is 0.06 eV, counted from grey Sn (space group Fd-3m). That is for the growth of the host that favours the solute most, with a chemical potential, counted from the element at 0 K, of −2.41 eV for P, in equilibrium with solid Zr₃P₂ (structure by analogy). The heat would be 0.97 eV on P1 and 1.48 eV on Zr, in the growth that favours each. So those differences needn't be site preferences. The Sn prefers the site of P2 to that of Zr by 3.69 eV where the host is grown poorest in P, and the site of Zr to that of P2 by 0.85 eV where it is poorest in Zr. At saturation the heat on P2 is 0.65 eV, with chemical potentials, counted from the elements at 0 K, of 0.00 eV for Sn and −1.81 eV for P, in equilibrium with solid ZrSn₂ from the Materials Project and solid Zr₅Sn₃P from the Materials Project. The higher the heat at saturation, the less dissolves. r²SCAN puts grey tin about 0.1 eV too low beside the metal, which raises a heat that is counted from it.", "With the Sn on P2, relaxing moves the nearest atoms: 6 Zr by 0.12 Å outwards. The Sn stays on the site, and as nearest neighbours has 6 Zr at 2.85 Å. By the cell's stress and the host's bulk modulus, each atom of Sn would swell the crystal by 10.7 Å³, or 57% of a mean atom's volume. For the fixed cell's strain, 0.03 eV has been taken off its energy there. This state has no moments, and no run started with one on the solute.", "On P1 the Sn would change the volume by +12.8 Å³, and has 6 Zr at 2.77 Å. On Zr it would change the volume by +8.3 Å³, and has 6 P at 2.67 to 2.73 Å and 1 Zr at 3.10 Å.", "Its binding energy with a vacancy of P2 at 3.71 Å is −0.04 eV, so they repel. There the Sn, which is on P2, moves 0.04 Å towards the empty site. With other neighbours it is 0.23 eV for Zr at 2.72 Å and −0.10 eV for P1 at 3.80 Å. Each is counted from the solute and the vacancy in cells of their own, with every cell corrected for its strain. A lone vacancy takes 1.52 eV on P2, 1.76 eV on P1 and 3.19 eV on Zr, in the growth for which the heat of solution is given. A kind that takes over 0.3 eV more than the cheapest is rare, and its binding doesn't count.", "No site between the atoms was calculated. Each cell was relaxed again after the Sn, or a lone vacancy's neighbour, had been pushed 0.3 Å off its place, so that no symmetry could hold it. That gained no more than 0.02 eV. A lower form may still have been missed. Zero-point motion and the entropy of vibrations are left out.", "The remaining notes are on the crystal's structure and ground state.", "Learned potentials relaxed some other structures of this formula and put them higher, and DFT didn't calculate them, so one may still be lower."]}, "run_times": {"this_property": ["Choice of a supercell: 2 s on 16 vCPUs (AMD EPYC).", "r²SCAN single point, 3 runs (8 atoms, 1,260 k-points): 18 to 19 s each on 4 vCPUs (AMD EPYC), summing to 55 s.", "r²SCAN single point, 18 runs: from 28 s (56 atoms, 3×3×3 k-mesh, spin-polarised) to 3.5 min (55 atoms, 180 k-points) on 16 vCPUs (AMD EPYC), summing to 25 min.", "r²SCAN relaxation in a fixed cell, 27 runs (3×3×3 k-mesh): from 16 s (56 atoms, 4 steps) to 79 s (56 atoms, 5 steps) on 16 vCPUs (AMD EPYC), summing to 20 min.", "Together these used 12 vCPU-hours.", "Its runs, timed or not, include those on the perfect crystal, but not any shared ones behind its elements' energies and its competing phases."]}}